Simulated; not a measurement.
{"material": "amorphous Mg₀.₇Al₀.₃O₁.₁₅ on GaSb", "family": "amorphous insulators on silicon, germanium and other cubic channels", "design": {"channel": "GaSb", "host": "Mg", "guest": "Al", "share": 0.3, "nitrogen": 0}, "what": "one periodic stack of amorphous Mg₀.₇Al₀.₃O₁.₁₅ and GaSb(001), with two interfaces", "formula": "Al28Ga48Mg65O119Sb40", "method": "A stack is periodic, with two abrupt interfaces on GaSb(001), and has no native oxide, interlayer, hydrogen or fixed charge. Both of the channel's faces end in Ga. The insulator has just enough extra anions to take the electrons of the faces' cut bonds. The insulator was melted and quenched between the faces by the learned potential PET-MAD, with every mass set to 25 u, under restraints that keep the channel whole, its back bonds free of anions, the anions apart and the film unpolarised. Then r²SCAN relaxed it for up to about eight steps at one k-point, with the channel's inner planes held, and lined up the two sides by the potentials at their atoms. The insulator's edges are medians over 6 cells of the glass alone, which PET-MAD quenched and r²SCAN relaxed. They are from PBE0 with 1/ε∞ of exact exchange, in one snapshot of PET-MAD's zero-point and 300 K vibrations. The channel's edges are HSE06's at r²SCAN's lattice, with the valence edge raised as spin–orbit coupling raises r²SCAN's. The code is our DFT code, but for the channel's lattice and spin–orbit shift and the glass's ε∞, which are VASP's.", "check_against_measurements": {"summary": "This method failed its check, against internal photoemission from one group on 12 channels and photoemission from seven groups on silicon. Between channels, a change in the insulator's conduction edge over the channel's valence edge was 0.68 eV off (root mean square), where 0.5 was allowed and predicting no change gives 0.70. A change of insulator was 0.69 eV off for electrons, against 0.64, and 0.87 for holes, against 0.92. Without silica, both were about twice as far off as predicting no change. Against internal photoemission, the conduction edges of insulators other than silica lay 0.5 eV too low on silicon, on average, and 0.5 eV too high on germanium. Barriers for holes were 0.7 eV too high on average, and Al₂O₃'s and HfO₂'s on silicon 0.9 to 2.3 eV too high. Nine of the alloy channels weren't compared, SiGe among them. The channel's gap, which the barrier for electrons subtracts, is unchecked, as are the density, the permittivity and the bonds.", "properties": {}}, "caveats": ["The potential feels no long-range field, and it sets where the ions near the interface end up, and so the interface's dipole. Melting eight pairs again in r²SCAN moved their mean barriers by up to 0.7 eV, and the standard errors leave that out.", "A stack has a gap if r²SCAN gives it over 0.3 eV at its one k-point. The others are averaged in, and the mean is unsound if they are the majority.", "By our own rule, a cell is partly crystallised if its cations' strongest Bragg peak is over half a perfect crystal's. Glassy ones have 0.15 to 0.4 of it, and some lie between.", "The hybrid's gaps of these glasses can miss those of real films by about 2 eV either way. Silica's is 9.9 eV against a measured 8.9 (Afanas'ev and Stesmans, 2000)."], "this_stack": {"electron_barrier_ev": 2.148, "hole_barrier_ev": 3.483, "r2scan_gap_at_one_k_point_ev": 0.248}, "mean_of_all_stacks": {"electron_barrier_ev": 2.157, "hole_barrier_ev": 3.474, "percent_with_a_gap": 90.0}, "partly_crystallised": false, "strongest_bragg_peak_of_the_cations": 0.188, "mean_atom_of_the_channel_faces": {"bonds_to_insulator_anions": 1.938, "bonds_to_insulator_cations": 0.438, "bonds_along_the_face": 0.125, "share_with_under_four_bonds": 0.0}, "largest_force_left_ev_angstrom": 0.073, "quench_ps": 13.8, "structure_from_learned_potential": {"lattice_angstrom": [[12.272, 0.0, 0.0], [0.0, 12.272, 0.0], [0.0, 0.0, 34.242]], "sites_fractional": [["Ga", 0.9547, 0.9566, 0.4597], ["Ga", 0.2768, 0.3052, 0.4529], ["Ga", 0.0086, 0.5483, 0.453], ["Ga", 0.2254, 0.7354, 0.4512], ["Ga", 0.5383, 0.0442, 0.4479], ["Ga", 0.7402, 0.2468, 0.4451], ["Ga", 0.4877, 0.4941, 0.4407], ["Ga", 0.7954, 0.8149, 0.4524], ["Sb", 0.1182, 0.3904, 0.4082], ["Sb", 0.3743, 0.1405, 0.4087], ["Sb", 0.118, 0.8822, 0.4079], ["Sb", 0.3708, 0.6375, 0.4021], ["Sb", 0.6291, 0.3809, 0.4001], ["Sb", 0.8835, 0.1228, 0.4071], ["Sb", 0.6341, 0.8895, 0.4038], ["Sb", 0.8728, 0.6469, 0.4047], ["Ga", 0.0042, 0.2524, 0.3619], ["Ga", 0.2519, 0.0047, 0.3627], ["Ga", 0.0051, 0.756, 0.3592], ["Ga", 0.2488, 0.5028, 0.36], ["Ga", 0.4997, 0.2512, 0.3591], ["Ga", 0.7583, 0.0078, 0.3589], ["Ga", 0.506, 0.758, 0.3601], ["Ga", 0.757, 0.5092, 0.3592], ["Sb", 0.125, 0.125, 0.3136], ["Sb", 0.375, 0.375, 0.3136], ["Sb", 0.125, 0.625, 0.3136], ["Sb", 0.375, 0.875, 0.3136], ["Sb", 0.625, 0.125, 0.3136], ["Sb", 0.875, 0.375, 0.3136], ["Sb", 0.625, 0.625, 0.3136], ["Sb", 0.875, 0.875, 0.3136], ["Ga", 0.0, 0.0, 0.2688], ["Ga", 0.25, 0.25, 0.2688], ["Ga", 0.0, 0.5, 0.2688], ["Ga", 0.25, 0.75, 0.2688], ["Ga", 0.5, 0.0, 0.2688], ["Ga", 0.75, 0.25, 0.2688], ["Ga", 0.5, 0.5, 0.2688], ["Ga", 0.75, 0.75, 0.2688], ["Sb", 0.125, 0.375, 0.224], ["Sb", 0.375, 0.125, 0.224], ["Sb", 0.125, 0.875, 0.224], ["Sb", 0.375, 0.625, 0.224], ["Sb", 0.625, 0.375, 0.224], ["Sb", 0.875, 0.125, 0.224], ["Sb", 0.625, 0.875, 0.224], ["Sb", 0.875, 0.625, 0.224], ["Ga", 0.0, 0.25, 0.1792], ["Ga", 0.25, 0.0, 0.1792], ["Ga", 0.0, 0.75, 0.1792], ["Ga", 0.25, 0.5, 0.1792], ["Ga", 0.5, 0.25, 0.1792], ["Ga", 0.75, 0.0, 0.1792], ["Ga", 0.5, 0.75, 0.1792], ["Ga", 0.75, 0.5, 0.1792], ["Sb", 0.125, 0.125, 0.1344], ["Sb", 0.375, 0.375, 0.1344], ["Sb", 0.125, 0.625, 0.1344], ["Sb", 0.375, 0.875, 0.1344], ["Sb", 0.625, 0.125, 0.1344], ["Sb", 0.875, 0.375, 0.1344], ["Sb", 0.625, 0.625, 0.1344], ["Sb", 0.875, 0.875, 0.1344], ["Ga", 0.0089, 0.991, 0.0904], ["Ga", 0.248, 0.2489, 0.0871], ["Ga", 0.9963, 0.504, 0.0862], ["Ga", 0.2489, 0.7501, 0.0904], ["Ga", 0.4947, 0.0075, 0.0889], ["Ga", 0.7444, 0.2538, 0.0918], ["Ga", 0.5036, 0.499, 0.0903], ["Ga", 0.75, 0.7478, 0.0869], ["Sb", 0.1198, 0.3704, 0.0417], ["Sb", 0.3727, 0.1271, 0.0375], ["Sb", 0.1264, 0.8618, 0.0396], ["Sb", 0.3853, 0.6351, 0.0486], ["Sb", 0.6262, 0.3759, 0.0425], ["Sb", 0.8746, 0.1217, 0.0553], ["Sb", 0.6174, 0.8808, 0.0471], ["Sb", 0.8747, 0.6264, 0.0362], ["Ga", 0.9738, 0.236, 0.0028], ["Ga", 0.2765, 0.9588, 0.9952], ["Ga", 0.0032, 0.7626, 0.9812], ["Ga", 0.2625, 0.5075, 0.0069], ["Ga", 0.4661, 0.2997, 0.9967], ["Ga", 0.7429, 0.0174, 0.0084], ["Ga", 0.5071, 0.7531, 0.9967], ["Ga", 0.7882, 0.4503, 0.9951], ["Mg", 0.6043, 0.049, 0.6871], ["Al", 0.0362, 0.3278, 0.8996], ["O", 0.3617, 0.8196, 0.578], ["Mg", 0.764, 0.7632, 0.6167], ["O", 0.542, 0.949, 0.5704], ["O", 0.267, 0.0421, 0.5312], ["Mg", 0.2519, 0.5721, 0.6388], ["Mg", 0.21, 0.2885, 0.6281], ["O", 0.4224, 0.8332, 0.899], ["O", 0.6346, 0.15, 0.4645], ["O", 0.9838, 0.6568, 0.8465], ["Mg", 0.5806, 0.4233, 0.67], ["O", 0.589, 0.1328, 0.6402], ["O", 0.1069, 0.3343, 0.8527], ["O", 0.976, 0.6583, 0.9439], ["Mg", 0.8395, 0.6783, 0.709], ["O", 0.8072, 0.7848, 0.7501], ["Al", 0.5108, 0.8155, 0.5827], ["O", 0.229, 0.2724, 0.5041], ["O", 0.7214, 0.1958, 0.8116], ["Mg", 0.6063, 0.6068, 0.9395], ["Al", 0.3019, 0.0745, 0.6669], ["Mg", 0.5954, 0.5594, 0.8474], ["Mg", 0.4114, 0.2208, 0.81], ["Al", 0.6144, 0.2915, 0.8225], ["O", 0.4477, 0.5588, 0.814], ["Al", 0.8645, 0.0623, 0.6405], ["O", 0.3481, 0.1832, 0.7584], ["O", 0.692, 0.3963, 0.8445], ["Mg", 0.1794, 0.5446, 0.7427], ["Al", 0.0832, 0.7909, 0.746], ["Mg", 0.8639, 0.664, 0.5301], ["Mg", 0.3239, 0.5033, 0.8436], ["Mg", 0.0306, 0.2709, 0.807], ["Al", 0.9252, 0.9913, 0.9477], ["Mg", 0.4287, 0.0168, 0.5366], ["O", 0.0892, 0.0317, 0.878], ["O", 0.5374, 0.4833, 0.7277], ["Mg", 0.4426, 0.4508, 0.7718], ["O", 0.6155, 0.8981, 0.7019], ["Mg", 0.1538, 0.5947, 0.5269], ["Mg", 0.7845, 0.5139, 0.6645], ["Mg", 0.7711, 0.7934, 0.9549], ["O", 0.3159, 0.4044, 0.8944], ["Al", 0.3018, 0.7385, 0.711], ["Mg", 0.4119, 0.9603, 0.9312], ["Al", 0.1308, 0.326, 0.5397], ["Al", 0.8568, 0.7116, 0.8616], ["O", 0.0224, 0.8865, 0.948], ["Mg", 0.8288, 0.208, 0.9427], ["O", 0.8313, 0.608, 0.6199], ["O", 0.0242, 0.6582, 0.5545], ["Al", 0.4588, 0.6968, 0.7952], ["Mg", 0.6447, 0.0524, 0.7912], ["O", 0.4288, 0.0797, 0.6913], ["O", 0.9744, 0.9794, 0.6674], ["Mg", 0.0296, 0.1135, 0.5448], ["O", 0.0052, 0.4665, 0.9014], ["O", 0.2255, 0.7296, 0.6334], ["O", 0.8344, 0.2138, 0.6419], ["Mg", 0.5446, 0.6719, 0.6595], ["Mg", 0.1741, 0.922, 0.5195], ["O", 0.8781, 0.3344, 0.977], ["Mg", 0.427, 0.2376, 0.9019], ["Al", 0.3652, 0.7407, 0.5317], ["Mg", 0.5763, 0.2819, 0.7318], ["Mg", 0.8491, 0.1422, 0.7767], ["Mg", 0.0358, 0.4523, 0.6752], ["Mg", 0.7067, 0.1643, 0.5178], ["O", 0.0017, 0.2675, 0.536], ["Mg", 0.4247, 0.4404, 0.6082], ["O", 0.3968, 0.8027, 0.8231], ["Al", 0.6269, 0.5865, 0.7383], ["O", 0.5883, 0.7117, 0.8307], ["O", 0.4879, 0.0798, 0.8037], ["O", 0.1103, 0.6746, 0.7747], ["O", 0.0833, 0.562, 0.6388], ["O", 0.7343, 0.0168, 0.5342], ["Mg", 0.8736, 0.5482, 0.9183], ["Mg", 0.8501, 0.9683, 0.5668], ["Mg", 0.5268, 0.8376, 0.8559], ["O", 0.7338, 0.7638, 0.4984], ["Mg", 0.7697, 0.918, 0.8717], ["Mg", 0.9319, 0.4146, 0.7455], ["Al", 0.2849, 0.1791, 0.5412], ["O", 0.0213, 0.7791, 0.6304], ["O", 0.2958, 0.1852, 0.8746], ["Mg", 0.7966, 0.2611, 0.8582], ["Mg", 0.7018, 0.7299, 0.7917], ["O", 0.4291, 0.7606, 0.6881], ["O", 0.6848, 0.615, 0.6925], ["Mg", 0.6087, 0.1671, 0.9373], ["O", 0.3086, 0.4517, 0.7418], ["Mg", 0.2279, 0.3823, 0.9448], ["O", 0.1838, 0.5808, 0.8461], ["O", 0.6346, 0.7383, 0.9674], ["O", 0.2886, 0.4226, 0.6394], ["O", 0.0258, 0.9909, 0.5064], ["O", 0.9293, 0.5227, 0.4966], ["O", 0.1975, 0.8455, 0.7198], ["O", 0.1202, 0.2251, 0.7647], ["O", 0.7824, 0.0715, 0.6909], ["Mg", 0.42, 0.4838, 0.9338], ["Mg", 0.1299, 0.9615, 0.6816], ["Al", 0.1041, 0.6916, 0.6611], ["O", 0.9309, 0.2361, 0.8901], ["Mg", 0.6799, 0.2687, 0.6227], ["O", 0.7894, 0.2846, 0.4932], ["Mg", 0.4065, 0.4922, 0.5147], ["Mg", 0.2493, 0.3182, 0.7617], ["O", 0.6317, 0.9612, 0.85], ["Mg", 0.8893, 0.3801, 0.521], ["O", 0.5294, 0.5582, 0.4854], ["Mg", 0.3783, 0.4396, 0.6905], ["Mg", 0.6265, 0.6448, 0.5156], ["O", 0.1304, 0.6291, 0.4705], ["Al", 0.0164, 0.7822, 0.579], ["O", 0.5912, 0.1211, 0.7395], ["Mg", 0.1917, 0.1196, 0.9113], ["Al", 0.466, 0.208, 0.6538], ["O", 0.1363, 0.8607, 0.571], ["Mg", 0.6448, 0.0533, 0.5919], ["Mg", 0.1349, 0.8865, 0.9089], ["O", 0.5116, 0.3101, 0.6183], ["O", 0.5295, 0.3229, 0.7843], ["O", 0.1842, 0.102, 0.6977], ["Mg", 0.0369, 0.4942, 0.8447], ["O", 0.3076, 0.3544, 0.8167], ["O", 0.6971, 0.4339, 0.6258], ["O", 0.4668, 0.5354, 0.6512], ["O", 0.6455, 0.2172, 0.5668], ["O", 0.737, 0.4989, 0.9458], ["Mg", 0.6319, 0.901, 0.5187], ["O", 0.1369, 0.2672, 0.9278], ["Mg", 0.2128, 0.1014, 0.7547], ["O", 0.5454, 0.5117, 0.8987], ["O", 0.151, 0.8216, 0.8457], ["Mg", 0.319, 0.8744, 0.7801], ["O", 0.9351, 0.4118, 0.8052], ["Al", 0.5091, 0.8321, 0.7231], ["O", 0.4888, 0.0869, 0.9143], ["Mg", 0.9496, 0.266, 0.605], ["O", 0.7903, 0.585, 0.8656], ["Mg", 0.6451, 0.3894, 0.9082], ["O", 0.2485, 0.9571, 0.642], ["Al", 0.9438, 0.8421, 0.6654], ["O", 0.8992, 0.5185, 0.7026], ["O", 0.2135, 0.7449, 0.9148], ["O", 0.2207, 0.9886, 0.7902], ["O", 0.2742, 0.8045, 0.4974], ["O", 0.3136, 0.6097, 0.535], ["Mg", 0.1029, 0.9588, 0.8218], ["O", 0.355, 0.3972, 0.981], ["O", 0.8213, 0.8152, 0.8268], ["O", 0.517, 0.3033, 0.9444], ["O", 0.1877, 0.233, 0.5743], ["O", 0.5195, 0.2428, 0.8565], ["Al", 0.2474, 0.3114, 0.8609], ["O", 0.5126, 0.7503, 0.535], ["O", 0.4583, 0.4029, 0.5547], ["O", 0.7143, 0.1233, 0.9733], ["O", 0.1279, 0.4585, 0.5542], ["O", 0.8076, 0.7865, 0.9014], ["O", 0.9507, 0.1338, 0.822], ["O", 0.4702, 0.309, 0.6908], ["O", 0.7706, 0.9772, 0.6165], ["O", 0.2509, 0.9944, 0.9413], ["Mg", 0.298, 0.7884, 0.8661], ["O", 0.9625, 0.125, 0.9625], ["O", 0.8706, 0.0207, 0.8987], ["Mg", 0.5286, 0.078, 0.8587], ["Al", 0.8001, 0.217, 0.6933], ["O", 0.0575, 0.3038, 0.6514], ["O", 0.345, 0.7144, 0.7594], ["O", 0.0099, 0.8821, 0.7771], ["O", 0.4515, 0.6298, 0.9584], ["O", 0.5627, 0.7178, 0.7547], ["O", 0.7375, 0.5734, 0.5471], ["O", 0.5075, 0.9672, 0.4911], ["Al", 0.5132, 0.2766, 0.5672], ["O", 0.2089, 0.5345, 0.9572], ["Mg", 0.118, 0.6133, 0.9202], ["O", 0.8131, 0.8036, 0.6711], ["Al", 0.9641, 0.101, 0.872], ["O", 0.3761, 0.4111, 0.4645], ["Al", 0.4516, 0.0787, 0.7486], ["O", 0.7931, 0.9935, 0.7721], ["Al", 0.7741, 0.5056, 0.5896], ["Mg", 0.3523, 0.7407, 0.9405], ["Mg", 0.0668, 0.2437, 0.7091], ["O", 0.3293, 0.1843, 0.6368], ["O", 0.7165, 0.5707, 0.7786], ["Al", 0.2435, 0.85, 0.6069], ["O", 0.5991, 0.751, 0.6143], ["O", 0.8991, 0.2462, 0.7313], ["O", 0.6973, 0.316, 0.6947], ["O", 0.086, 0.4157, 0.7279], ["Al", 0.1104, 0.6949, 0.8265], ["O", 0.8271, 0.9244, 0.9765], ["O", 0.4351, 0.9316, 0.7484], ["Mg", 0.799, 0.492, 0.8183], ["O", 0.2104, 0.632, 0.6958], ["O", 0.4255, 0.1771, 0.5481], ["O", 0.878, 0.8112, 0.5693], ["Al", 0.8682, 0.8751, 0.7829], ["O", 0.8889, 0.4158, 0.5804], ["O", 0.0116, 0.7531, 0.7016], ["O", 0.9441, 0.0921, 0.5923], ["Mg", 0.7642, 0.9157, 0.713], ["O", 0.3942, 0.8597, 0.9788], ["Mg", 0.011, 0.5266, 0.5882], ["O", 0.7155, 0.2482, 0.9062]]}, "structure_after_r2scan": {"lattice_angstrom": [[12.272, 0.0, 0.0], [0.0, 12.272, 0.0], [0.0, 0.0, 34.242]], "sites_fractional": [["Ga", 0.9509, 0.9488, 0.4623], ["Ga", 0.2795, 0.2961, 0.4522], ["Ga", 0.0109, 0.5398, 0.4526], ["Ga", 0.2268, 0.7257, 0.4513], ["Ga", 0.5377, 0.0371, 0.4477], ["Ga", 0.7356, 0.2426, 0.445], ["Ga", 0.4875, 0.4875, 0.4399], ["Ga", 0.7959, 0.8073, 0.4532], ["Sb", 0.1197, 0.3842, 0.4077], ["Sb", 0.3748, 0.1346, 0.4078], ["Sb", 0.1188, 0.8782, 0.4087], ["Sb", 0.3708, 0.634, 0.4015], ["Sb", 0.6294, 0.3776, 0.3989], ["Sb", 0.8846, 0.1184, 0.408], ["Sb", 0.636, 0.8832, 0.4034], ["Sb", 0.8737, 0.6423, 0.4045], ["Ga", 0.0013, 0.2496, 0.3622], ["Ga", 0.2496, 0.0012, 0.3629], ["Ga", 0.0047, 0.7552, 0.3597], ["Ga", 0.2474, 0.5005, 0.3602], ["Ga", 0.4983, 0.2488, 0.3591], ["Ga", 0.7582, 0.0069, 0.3595], ["Ga", 0.5054, 0.757, 0.3601], ["Ga", 0.7573, 0.5084, 0.3592], ["Sb", 0.125, 0.125, 0.3136], ["Sb", 0.375, 0.375, 0.3136], ["Sb", 0.125, 0.625, 0.3136], ["Sb", 0.375, 0.875, 0.3136], ["Sb", 0.625, 0.125, 0.3136], ["Sb", 0.875, 0.375, 0.3136], ["Sb", 0.625, 0.625, 0.3136], ["Sb", 0.875, 0.875, 0.3136], ["Ga", 0.0, 0.0, 0.2688], ["Ga", 0.25, 0.25, 0.2688], ["Ga", 0.0, 0.5, 0.2688], ["Ga", 0.25, 0.75, 0.2688], ["Ga", 0.5, 0.0, 0.2688], ["Ga", 0.75, 0.25, 0.2688], ["Ga", 0.5, 0.5, 0.2688], ["Ga", 0.75, 0.75, 0.2688], ["Sb", 0.125, 0.375, 0.224], ["Sb", 0.375, 0.125, 0.224], ["Sb", 0.125, 0.875, 0.224], ["Sb", 0.375, 0.625, 0.224], ["Sb", 0.625, 0.375, 0.224], ["Sb", 0.875, 0.125, 0.224], ["Sb", 0.625, 0.875, 0.224], ["Sb", 0.875, 0.625, 0.224], ["Ga", 0.0, 0.25, 0.1792], ["Ga", 0.25, 0.0, 0.1792], ["Ga", 0.0, 0.75, 0.1792], ["Ga", 0.25, 0.5, 0.1792], ["Ga", 0.5, 0.25, 0.1792], ["Ga", 0.75, 0.0, 0.1792], ["Ga", 0.5, 0.75, 0.1792], ["Ga", 0.75, 0.5, 0.1792], ["Sb", 0.125, 0.125, 0.1344], ["Sb", 0.375, 0.375, 0.1344], ["Sb", 0.125, 0.625, 0.1344], ["Sb", 0.375, 0.875, 0.1344], ["Sb", 0.625, 0.125, 0.1344], ["Sb", 0.875, 0.375, 0.1344], ["Sb", 0.625, 0.625, 0.1344], ["Sb", 0.875, 0.875, 0.1344], ["Ga", 0.0113, 0.9886, 0.0903], ["Ga", 0.2497, 0.2449, 0.0865], ["Ga", 0.9983, 0.501, 0.0861], ["Ga", 0.2501, 0.7481, 0.0899], ["Ga", 0.4961, 0.0051, 0.0885], ["Ga", 0.7462, 0.2512, 0.0913], ["Ga", 0.5058, 0.4967, 0.0899], ["Ga", 0.7511, 0.7451, 0.0868], ["Sb", 0.1183, 0.3636, 0.0414], ["Sb", 0.3722, 0.1199, 0.0363], ["Sb", 0.1237, 0.856, 0.039], ["Sb", 0.3831, 0.6275, 0.048], ["Sb", 0.6245, 0.3698, 0.0417], ["Sb", 0.8735, 0.1151, 0.0548], ["Sb", 0.6162, 0.874, 0.0467], ["Sb", 0.8731, 0.6194, 0.0358], ["Ga", 0.9739, 0.2264, 0.0014], ["Ga", 0.275, 0.9492, 0.9948], ["Ga", 0.9964, 0.7531, 0.9816], ["Ga", 0.2636, 0.4961, 0.0064], ["Ga", 0.4668, 0.2894, 0.9956], ["Ga", 0.7439, 0.0074, 0.0084], ["Ga", 0.5043, 0.743, 0.9966], ["Ga", 0.7854, 0.4404, 0.9945], ["Mg", 0.601, 0.0344, 0.6862], ["Al", 0.0323, 0.3158, 0.9002], ["O", 0.3631, 0.8074, 0.5771], ["Mg", 0.7648, 0.7453, 0.6141], ["O", 0.5451, 0.9356, 0.5687], ["O", 0.2675, 0.0293, 0.5292], ["Mg", 0.2482, 0.5562, 0.6356], ["Mg", 0.2057, 0.2729, 0.6261], ["O", 0.4169, 0.8186, 0.8981], ["O", 0.6325, 0.1434, 0.4634], ["O", 0.981, 0.6435, 0.8467], ["Mg", 0.5782, 0.4086, 0.6686], ["O", 0.5855, 0.1179, 0.6393], ["O", 0.1019, 0.3184, 0.8533], ["O", 0.9712, 0.6461, 0.9451], ["Mg", 0.8381, 0.664, 0.7075], ["O", 0.8041, 0.773, 0.7479], ["Al", 0.5121, 0.8029, 0.5812], ["O", 0.2353, 0.2633, 0.5032], ["O", 0.7126, 0.1819, 0.8104], ["Mg", 0.6022, 0.5927, 0.94], ["Al", 0.2984, 0.0598, 0.6654], ["Mg", 0.5901, 0.5436, 0.847], ["Mg", 0.4078, 0.2062, 0.8073], ["Al", 0.6084, 0.2788, 0.8213], ["O", 0.4445, 0.5418, 0.8126], ["Al", 0.8639, 0.0498, 0.6391], ["O", 0.3429, 0.1669, 0.7565], ["O", 0.6847, 0.3846, 0.8433], ["Mg", 0.1779, 0.5307, 0.742], ["Al", 0.0799, 0.7773, 0.7443], ["Mg", 0.8651, 0.65, 0.5287], ["Mg", 0.3178, 0.4859, 0.8405], ["Mg", 0.0259, 0.259, 0.8063], ["Al", 0.9215, 0.979, 0.9469], ["Mg", 0.4283, 0.0027, 0.5357], ["O", 0.0834, 0.0191, 0.8766], ["O", 0.5372, 0.4691, 0.726], ["Mg", 0.4414, 0.4373, 0.7691], ["O", 0.6127, 0.8831, 0.7003], ["Mg", 0.1546, 0.5822, 0.5268], ["Mg", 0.7839, 0.5008, 0.6623], ["Mg", 0.7653, 0.7839, 0.9529], ["O", 0.3097, 0.3924, 0.8932], ["Al", 0.2994, 0.7227, 0.7095], ["Mg", 0.4063, 0.9474, 0.9295], ["Al", 0.1305, 0.314, 0.5368], ["Al", 0.8521, 0.6973, 0.8601], ["O", 0.019, 0.8743, 0.9478], ["Mg", 0.826, 0.198, 0.9423], ["O", 0.8335, 0.5911, 0.6174], ["O", 0.0243, 0.6443, 0.5536], ["Al", 0.4556, 0.6798, 0.7935], ["Mg", 0.6389, 0.0363, 0.7895], ["O", 0.4247, 0.0649, 0.6899], ["O", 0.9708, 0.9647, 0.6658], ["Mg", 0.0354, 0.1071, 0.5453], ["O", 0.0035, 0.4554, 0.9017], ["O", 0.2248, 0.714, 0.6318], ["O", 0.8322, 0.2002, 0.6417], ["Mg", 0.542, 0.6569, 0.6572], ["Mg", 0.1737, 0.9099, 0.5187], ["O", 0.8753, 0.3241, 0.9772], ["Mg", 0.4241, 0.2215, 0.9014], ["Al", 0.3659, 0.7276, 0.5311], ["Mg", 0.5713, 0.2663, 0.7302], ["Mg", 0.8411, 0.1305, 0.7758], ["Mg", 0.0348, 0.4385, 0.6747], ["Mg", 0.7076, 0.1516, 0.5166], ["O", 0.0045, 0.2557, 0.5285], ["Mg", 0.4226, 0.4247, 0.6065], ["O", 0.3926, 0.7839, 0.8221], ["Al", 0.6264, 0.5726, 0.736], ["O", 0.5853, 0.6951, 0.829], ["O", 0.482, 0.064, 0.8024], ["O", 0.1054, 0.6615, 0.7733], ["O", 0.0808, 0.5472, 0.6378], ["O", 0.7404, 0.0031, 0.5297], ["Mg", 0.87, 0.5371, 0.9176], ["Mg", 0.8535, 0.9578, 0.5644], ["Mg", 0.5223, 0.8212, 0.8544], ["O", 0.7337, 0.7525, 0.498], ["Mg", 0.7667, 0.9042, 0.869], ["Mg", 0.928, 0.4015, 0.7444], ["Al", 0.2848, 0.1656, 0.5398], ["O", 0.0221, 0.7652, 0.6289], ["O", 0.2889, 0.1719, 0.8773], ["Mg", 0.7951, 0.2419, 0.8563], ["Mg", 0.6984, 0.7166, 0.7895], ["O", 0.4267, 0.7445, 0.6866], ["O", 0.6831, 0.601, 0.6902], ["Mg", 0.6076, 0.1514, 0.9359], ["O", 0.3059, 0.4355, 0.7404], ["Mg", 0.2259, 0.3689, 0.9443], ["O", 0.1802, 0.565, 0.8429], ["O", 0.6324, 0.7245, 0.9679], ["O", 0.2852, 0.4066, 0.6373], ["O", 0.0242, 0.9801, 0.5081], ["O", 0.9296, 0.5126, 0.4952], ["O", 0.1953, 0.8301, 0.7183], ["O", 0.1143, 0.2072, 0.7643], ["O", 0.7796, 0.0562, 0.6898], ["Mg", 0.411, 0.4771, 0.9323], ["Mg", 0.1272, 0.9463, 0.6793], ["Al", 0.1033, 0.6769, 0.6597], ["O", 0.9271, 0.2235, 0.8918], ["Mg", 0.6776, 0.2542, 0.6224], ["O", 0.7844, 0.2774, 0.493], ["Mg", 0.4073, 0.4799, 0.5139], ["Mg", 0.2437, 0.302, 0.76], ["O", 0.6268, 0.9449, 0.8485], ["Mg", 0.8913, 0.3682, 0.5189], ["O", 0.5288, 0.5482, 0.4849], ["Mg", 0.3736, 0.425, 0.6884], ["Mg", 0.6278, 0.6328, 0.5147], ["O", 0.131, 0.6206, 0.4704], ["Al", 0.0169, 0.7688, 0.5776], ["O", 0.5864, 0.1061, 0.7383], ["Mg", 0.1825, 0.1068, 0.9125], ["Al", 0.4619, 0.193, 0.6524], ["O", 0.1374, 0.8458, 0.5696], ["Mg", 0.6437, 0.0408, 0.5917], ["Mg", 0.1301, 0.8707, 0.9079], ["O", 0.5099, 0.2951, 0.6171], ["O", 0.524, 0.3083, 0.7828], ["O", 0.1803, 0.0871, 0.6962], ["Mg", 0.0334, 0.4807, 0.8443], ["O", 0.3004, 0.3352, 0.8156], ["O", 0.6965, 0.4188, 0.6241], ["O", 0.4647, 0.5199, 0.6494], ["O", 0.6452, 0.2008, 0.5661], ["O", 0.734, 0.4865, 0.9453], ["Mg", 0.6335, 0.8898, 0.5173], ["O", 0.1292, 0.2555, 0.9303], ["Mg", 0.2079, 0.084, 0.7535], ["O", 0.541, 0.4988, 0.899], ["O", 0.1473, 0.8054, 0.8454], ["Mg", 0.3173, 0.8577, 0.7789], ["O", 0.9319, 0.3996, 0.8044], ["Al", 0.5067, 0.8165, 0.7213], ["O", 0.4878, 0.0711, 0.9129], ["Mg", 0.9463, 0.254, 0.6063], ["O", 0.7876, 0.57, 0.865], ["Mg", 0.6408, 0.3752, 0.9072], ["O", 0.2464, 0.9425, 0.6403], ["Al", 0.9417, 0.8268, 0.6632], ["O", 0.897, 0.5039, 0.7011], ["O", 0.2085, 0.7297, 0.9147], ["O", 0.2195, 0.9719, 0.7895], ["O", 0.2758, 0.7932, 0.4971], ["O", 0.3142, 0.5967, 0.5348], ["Mg", 0.1022, 0.9412, 0.8209], ["O", 0.3548, 0.3858, 0.9803], ["O", 0.8186, 0.8, 0.8249], ["O", 0.5161, 0.2868, 0.9436], ["O", 0.1802, 0.2151, 0.5716], ["O", 0.5129, 0.2292, 0.8551], ["Al", 0.2431, 0.2958, 0.8604], ["O", 0.5129, 0.7378, 0.5337], ["O", 0.4585, 0.3877, 0.5531], ["O", 0.7126, 0.1115, 0.9728], ["O", 0.1277, 0.4447, 0.5535], ["O", 0.8026, 0.7733, 0.8997], ["O", 0.9347, 0.1324, 0.8234], ["O", 0.4654, 0.2944, 0.6893], ["O", 0.7718, 0.967, 0.6138], ["O", 0.2463, 0.9818, 0.9412], ["Mg", 0.2938, 0.7689, 0.8651], ["O", 0.9584, 0.1118, 0.9626], ["O", 0.8666, 0.0067, 0.8979], ["Mg", 0.5253, 0.0637, 0.857], ["Al", 0.7955, 0.2015, 0.6925], ["O", 0.0552, 0.2895, 0.651], ["O", 0.3422, 0.6974, 0.7579], ["O", 0.007, 0.8689, 0.7758], ["O", 0.447, 0.6192, 0.9584], ["O", 0.56, 0.7023, 0.7531], ["O", 0.7388, 0.5588, 0.5455], ["O", 0.5089, 0.9576, 0.4901], ["Al", 0.5135, 0.2617, 0.5661], ["O", 0.2104, 0.5226, 0.9565], ["Mg", 0.1119, 0.5995, 0.9213], ["O", 0.8115, 0.7871, 0.6684], ["Al", 0.9591, 0.0901, 0.8719], ["O", 0.376, 0.4043, 0.4626], ["Al", 0.4467, 0.0625, 0.7468], ["O", 0.7894, 0.9805, 0.7726], ["Al", 0.774, 0.4887, 0.5876], ["Mg", 0.3467, 0.73, 0.9409], ["Mg", 0.062, 0.2275, 0.7084], ["O", 0.3255, 0.1695, 0.6351], ["O", 0.7192, 0.5583, 0.7756], ["Al", 0.2436, 0.8349, 0.6057], ["O", 0.5996, 0.7364, 0.6125], ["O", 0.8934, 0.2325, 0.7306], ["O", 0.692, 0.2991, 0.6932], ["O", 0.0837, 0.3999, 0.7278], ["Al", 0.1058, 0.68, 0.825], ["O", 0.8244, 0.9117, 0.9763], ["O", 0.4337, 0.915, 0.7474], ["Mg", 0.7944, 0.4787, 0.8171], ["O", 0.2076, 0.6162, 0.6946], ["O", 0.4247, 0.1623, 0.548], ["O", 0.8791, 0.7989, 0.5678], ["Al", 0.865, 0.8618, 0.7811], ["O", 0.8892, 0.3983, 0.5789], ["O", 0.0091, 0.7389, 0.7], ["O", 0.9453, 0.085, 0.5916], ["Mg", 0.7621, 0.8986, 0.7094], ["O", 0.391, 0.8499, 0.9785], ["Mg", 0.0084, 0.513, 0.5873], ["O", 0.7127, 0.2344, 0.9047]]}, "definitions": "The barrier for holes is the channel's valence edge less the insulator's, and that for electrons is the insulator's conduction edge less the channel's. By our own rule, the glass's valence edge passes over one filled level for every 20 anions, which in oxides usually puts it 0.2 to 0.7 eV under the highest, and with nitrogen can put it further. Its conduction edge passes over up to as many empty levels that are spread over fewer than ten atoms.", "run_times": ["r²SCAN and HSE06 on the channel's crystal in our DFT code (8 atoms): 64 s on 16 vCPUs (AMD EPYC).", "melt, quench and vibrations of the glass with PET-MAD, 6 runs (129 atoms): 3,215 to 3,412 s each on 4 vCPUs (AMD EPYC).", "r²SCAN relaxation of the glass in our DFT code, 6 runs (129 atoms): 93 to 545 s each on 16 vCPUs (AMD EPYC, Intel Xeon).", "levels of the glass in our DFT code, once with HSE06 and twice with dielectric-dependent PBE0, 6 runs (129 atoms): 276 to 616 s each on 16 vCPUs (AMD EPYC, Intel Xeon).", "melt and quench of the insulator on the channel with PET-MAD, 10 runs (300 atoms): 739 to 4,702 s each on 16 vCPUs (AMD EPYC, Intel Xeon).", "r²SCAN relaxation of the stack in our DFT code, 10 runs (300 atoms): 283 to 785 s each on 16 vCPUs (AMD EPYC, Intel Xeon)."]}